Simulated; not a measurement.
{"formula": "HfC", "space_group": "Fm-3m", "property": "the thermal expansion, the Grüneisen parameter, and the volume and bulk modulus when warm", "method": {"name": "quasi-harmonic phonons, starting from the crystal as relaxed in r²SCAN", "program": "The DFT code; the learned potential PET-OMAD; the learned potential PET-MAD; the learned potential PET-OMat", "settings": {"functional": "r2SCAN", "axes": false}, "run_in": "r²SCAN", "by_quantity": ["bulk modulus: r²SCAN, Reuss's bound at 300 K", "Grüneisen parameter, linear thermal expansion: r²SCAN, quasi-harmonic to first order, at 300 K", "heat capacity: r²SCAN, quasi-harmonic to first order, at constant pressure, with the electrons' part, if any, at 300 K", "mean linear thermal expansion: r²SCAN, quasi-harmonic to first order"], "in_general": "Phonons at a few wavevectors are calculated with the crystal pulled and pushed, after relaxing it in the chosen functional. Grüneisen's relation gives the expansion, at the volume of 0 K. Further anharmonicity and magnetic disorder are left out. For 50 simple crystals at 300 K, PBEsol and r²SCAN were typically 5–10% off measurement, and one time in ten a quarter off (Adachi, 2009; Corruccini and Gniewek, 1961; others). The DFT code gives the forces and stresses. Our own scripts take the compliance and the phonons by finite differences, and sum over the modes. Learned potentials, on structures that they relaxed, usually guide the choice of wavevectors and swelling.", "caveats": ["Learned potentials only chose its wavevectors and screened its stability.", "This first-order formula was chosen here over the full quasi-harmonic one because it matched measured expansions better, and this crystal may have been among those compared."]}, "values": {"mean_linear_thermal_expansion_at_300_K_by_r²SCAN_in_10⁻⁶/K": 5.6, "mean_linear_thermal_expansion_from_300_to_1000_K_by_r²SCAN_in_10⁻⁶/K": 6.6, "mean_Grüneisen_parameter_at_300_K_by_r²SCAN": 1.61, "thermal_pressure_coefficient_at_300_K_by_r²SCAN_in_MPa/K": 4.05, "Reuss_bulk_modulus_at_300_K_by_r²SCAN_in_GPa": "238.6 (and 244.9 at 0 K without vibrations)", "heat_capacity_at_constant_pressure_at_300_K_by_r²SCAN_in_J/(K·mol_of_atoms)": 19.1, "volume_at_300_K_with_vibrations_by_r²SCAN_in_Å³_per_atom": "12.59 (and 12.49 without them)", "mean_linear_thermal_expansion_at_300_K_in_the_full_quasi-harmonic_approximation_by_r²SCAN_in_10⁻⁶/K": 5.7, "share_of_the_positive_part_of_the_expansion_at_300_K_that_modes_with_a_negative_Grüneisen_parameter_cancel_by_r²SCAN_in_%": 0}, "structure": {"cell": {"a": 4.641}, "sites": [["Hf", "4a", 0, 0, 0], ["C", "4b", 0.5, 0.5, 0.5]], "relaxed_in": "r²SCAN", "starting_structure": "a calculated one from the Materials Project"}, "notes_on_the_results": {"notes": ["Thermal expansion, quasi-harmonic to first order, in the DFT code with r²SCAN. The phonons are frozen waves at 5 special wavevectors, in supercells of up to 8 atoms, with the crystal pulled and pushed by up to 0.8%. The wavevectors were chosen by the learned potentials PET-OMAD and PET-MAD, which give 5.6 and 6.9 × 10⁻⁶/K for the mean coefficient, on structures that the potentials relaxed and DFT didn't. In our tests such a set typically missed a denser one's mean coefficient by 1%, and one time in ten by 4%.", "At 300 K the mean linear coefficient is 5.6 × 10⁻⁶/K. The mean coefficient is 2.7 at 100 K, 4.5 at 200 K, 6.2 at 400 K, 6.5 at 500 K, 6.8 at 700 K, 7.0 at 1000 K and 7.1 at 1300 K, and averages 6.6 from 300 to 1000 K. The modes and the stiffness are kept as at 0 K, so a real crystal's coefficient usually rises further when hot.", "At 300 K the coefficient is the mean Grüneisen parameter, 1.61, times the heat capacity, 2.51 J/(K cm³), over three times the bulk modulus, 240.9 GPa by Reuss's bound, all at the volume that zero-point motion gives at 0 K. The first two multiply to the thermal pressure coefficient, by which the pressure rises at fixed volume: 4.05 MPa/K. The full quasi-harmonic approximation, which lets the crystal soften as it swells and here, as a simplification, takes each frequency as a straight line in the strain, gives 5.7 × 10⁻⁶/K, which is no surer.", "The lower half of the modes, at 157 cm⁻¹ on average and with 99% of their kinetic energy on Hf, have a Grüneisen parameter of 1.73, and add 3.8 × 10⁻⁶/K to the mean coefficient. For the upper half (565 cm⁻¹, 99% on C) those are 1.44 and 1.8. In our test, a finer set of wavevectors typically moved such a parameter by under 0.1, but by up to 0.4, and a frequency by up to 6%. No mode at these wavevectors has a negative Grüneisen parameter.", "Zero-point motion changes the static crystal's volume by +0.52%, and warming to 300 K by a further +0.30%, which makes 12.59 Å³ per atom. That takes the bulk modulus from the static crystal's 244.9 GPa to 238.6. The heat capacity at 300 K is 19.0 J/(K·mol of atoms) at constant volume, and 19.1 at constant pressure. Of each, 0.1 is the electrons'.", "The calculated modes' frequencies follow, in cm⁻¹ at the volume of 0 K, with each one's Grüneisen parameter under an even pressure in brackets. At q = (1/4, 1/4, 1/4), which stands for 12.5% of the zone: 2 × 99 (2.08), 168 (1.17), 2 × 486 (1.73), 618 (1.19). At q = (1/2, 0, 0), which stands for 12.5% of the zone: 2 × 113 (1.05), 160 (2.11), 2 × 457 (1.87), 629 (1.17). At q = (3/4, 1/4, 1/4), which stands for 37.5% of the zone: 141 (2.03), 159 (1.88), 207 (1.46), 520 (1.52), 572 (1.36), 636 (1.18). At q = (1/2, 1/2, 0), which stands for 25.0% of the zone: 127 (2.59), 149 (1.36), 207 (1.40), 529 (1.53), 558 (1.43), 667 (1.14). At W, which stands for 12.5% of the zone: 2 × 176 (1.72), 180 (1.56), 2 × 560 (1.36), 625 (1.25). Here q is in the reciprocal axes of the conventional cell.", "In DFT the crystal is stable at the wavevectors that were calculated, near the volume that zero-point motion gives it, and hasn't been tested elsewhere. The electrons are smeared by 0.25 eV, which can hide an instability that comes from states near the Fermi level. The crystal is stable throughout the zone in the learned potentials PET-OMAD, PET-MAD and PET-OMat, on structures that the potentials relaxed and DFT didn't. Left out are defects, melting and other changes of phase, and any anharmonicity beyond the modes' shift with strain."], "on_the_method": {"caveats": ["The wavevectors were chosen by the learned potentials PET-OMAD and PET-MAD, which give 5.6 and 6.9 × 10⁻⁶/K for the mean coefficient, on structures that the potentials relaxed and DFT didn't. In our tests such a set typically missed a denser one's mean coefficient by 1%, and one time in ten by 4%.", "For the upper half (565 cm⁻¹, 99% on C) those are 1.44 and 1.8. In our test, a finer set of wavevectors typically moved such a parameter by under 0.1, but by up to 0.4, and a frequency by up to 6%."]}}, "run_times": {"this_calculation": ["The learned potential PET-OMAD, relaxation, and quasi-harmonic phonons in supercells (2-atom unit cell): 15 s on 4 vCPUs (Intel Xeon).", "The learned potential PET-MAD, relaxation, and quasi-harmonic phonons in supercells (2-atom unit cell): 31 s on 4 vCPUs (Intel Xeon).", "The learned potential PET-OMat, relaxation, and quasi-harmonic phonons in supercells (2-atom unit cell): 25 s on 4 vCPUs (Intel Xeon).", "r²SCAN single point, 18 runs: from 3 s (2 atoms, 21×21×21 k-mesh) to 41 s (8 atoms, 294 k-points) on 4 vCPUs (AMD EPYC), summing to 7.8 min.", "Together these used 36 vCPU-minutes."]}}